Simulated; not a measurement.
{"formula": "Ba3Pt8Au", "space_group": "R3m", "property": "relaxed structure and formation energy", "method": {"name": "r²SCAN", "program": "our DFT code", "known_error": "On alloys and other crystals with few anions or none in our tests, it missed measured formation enthalpies by 0.05 eV per atom and volumes by 1.5% on average. Its competing phases and elements may have used any of our builds. Put on one zero, their energies agreed within 0.13 meV per atom in nine of ten, but about one magnetic run in fifty ended in another state."}, "notes": ["A learned potential took the relaxation's first steps, and DFT finished it. No distortion of lower symmetry was looked for, except any that an order of spins or orbitals brings, so the crystal may be unstable against one.", "The values with spin–orbit coupling rest on a further run, with no atom moved. All the others leave it out. In our tests on six compounds, our DFT code and VASP differed by 0.01 eV per atom on average in the coupling's effect on the formation energy.", "The hull is built from a list of measured and predicted phases of these elements, in the same method. Most of those were relaxed by a learned potential and then loosely by DFT, which in a few left the potential's cell as it was.", "In our tests the cohesive energies of 22 transition metals missed by 0.4 eV per atom on average, and a compound carries its elements' errors in proportion.", "The states at the Fermi level are averaged over about 0.1 eV.", "A label such as Ba1 counts that element's sites, in the structure's order.", "The formation energy is relative to bcc Ba, fcc Pt and fcc Au.", "Our list of phases has no other structure of this formula, so none was compared."], "structure": {"cell": {"a": 5.559, "c": 27.235}, "sites": [["Ba", "3a", 0, 0, 0], ["Ba", "3a", 0, 0, 0.1279], ["Ba", "3a", 0, 0, 0.5086], ["Pt", "3a", 0, 0, 0.315], ["Pt", "3a", 0, 0, 0.8157], ["Pt", "9b", 0.1661, 0.8339, 0.9011], ["Pt", "9b", 0.1684, 0.8316, 0.3965], ["Au", "3a", 0, 0, 0.6319]], "relaxed_in": "r²SCAN", "before_relaxation": {"source": "a calculated one from the Alexandria database", "space_group": "R3m", "cell": {"a": 5.626, "c": 27.405}, "sites": [["Ba", "3a", 0, 0, 0], ["Ba", "3a", 0, 0, 0.1275], ["Ba", "3a", 0, 0, 0.509], ["Pt", "3a", 0, 0, 0.315], ["Pt", "3a", 0, 0, 0.8156], ["Pt", "9b", 0.1661, 0.8339, 0.901], ["Pt", "9b", 0.1682, 0.8318, 0.3965], ["Au", "3a", 0, 0, 0.6331]]}}, "values": {"formation_energy_eV_per_atom": -0.646, "energy_above_hull_meV_per_atom": 69, "cohesive_energy_eV_per_atom": 5.23, "band_gap_eV": 0.0, "states_at_fermi_level_per_eV_per_atom": 0.67, "unenhanced_sommerfeld_coefficient_mJ_per_K2_per_mol_of_atoms": 1.59, "density_g_per_cm3": 14.83, "volume_Å3_per_atom": 20.24, "magnetic_order": "none", "formation_energy_with_spin_orbit_eV_per_atom": -0.602, "band_gap_with_spin_orbit_eV": 0.0, "states_at_fermi_level_with_spin_orbit_per_eV_per_atom": 0.68, "dimensions_of_bonding": 3, "is_polar": true, "nearest_neighbours_Å": {"Pt–Pt": 2.72, "Pt–Au": 3.11, "Ba–Pt": 3.13}, "neighbours": {"Ba1": "12 Pt (3 at 3.13, 3 at 3.25 and 6 at 3.27 Å), 3 Au at 3.35 Å and 1 Ba at 3.48 Å", "Ba2": "12 Pt (3 at 3.26, 6 at 3.29 and 3 at 3.32 Å) and 4 Ba (3 at 3.46 and 1 at 3.48 Å)", "Ba3": "12 Pt (6 at 3.21, 3 at 3.29 and 3 at 3.46 Å), 1 Au at 3.36 Å and 3 Ba at 3.46 Å", "Pt1": "6 Pt (3 at 2.72 and 3 at 2.75 Å), 3 Au at 3.24 Å and 3 Ba at 3.25 Å [icosahedron]", "Pt2": "6 Pt (3 at 2.82 and 3 at 2.83 Å) and 6 Ba (3 at 3.26 and 3 at 3.29 Å) [icosahedron]", "Pt3": "6 Pt at 2.72 to 2.82 Å, 4 Ba (1 at 3.13, 2 at 3.21 and 1 at 3.32 Å) and 2 Au at 3.28 Å [icosahedron]", "Pt4": "6 Pt (3 at 2.75, 2 at 2.81 and 1 at 2.83 Å), 1 Au at 3.11 Å and 5 Ba (2 at 3.27, 2 at 3.29 and 1 at 3.46 Å) [icosahedron]", "Au": "12 Pt (3 at 3.11, 3 at 3.24 and 6 at 3.28 Å) and 4 Ba (3 at 3.35 and 1 at 3.36 Å)"}, "lowest_mixture_of_other_formulas": [{"formula": "Ba3Pt7Au2", "space_group": "R-3m", "share_of_atoms": 0.5, "formation_energy_eV_per_atom": -0.716, "structure_is_from": "Alexandria"}, {"formula": "BaPt2", "space_group": "Fd-3m", "share_of_atoms": 0.25, "formation_energy_eV_per_atom": -0.863, "structure_is_from": "the Materials Project"}, {"formula": "BaPt5", "space_group": "P6/mmm", "share_of_atoms": 0.25, "formation_energy_eV_per_atom": -0.566, "structure_is_from": "the Materials Project"}], "energy_above_that_mixture_meV_per_atom": 69}, "notes_on_the_results": {"notes": ["No lower state came from starting with parallel spins."]}, "run_times": {"relaxation_and_ground_state": ["The learned potential PET-MAD, first guess at the structure, which DFT may not use (12 atoms): 12 s on 4 vCPUs (AMD EPYC).", "Our DFT code, r²SCAN single point, 5 runs (12 atoms): from 18 s (196 k-points, light settings) to 54 s (392 k-points) on 4 vCPUs (Intel Xeon), summing to 2.9 min.", "Our DFT code, r²SCAN relaxation, 2 runs (12 atoms): 14 s (196 k-points, 5 steps) and 21 s (392 k-points, 4 steps) on 16 vCPUs.", "Our DFT code, r²SCAN single point with band energies (12 atoms, 196 k-points, bands at 98 k-points): 18 s on 16 vCPUs (Intel Xeon).", "Our DFT code, r²SCAN single point with density of states (12 atoms, 108 k-points, 864-point k-mesh for the density of states): 18 s on 16 vCPUs (Intel Xeon).", "Our DFT code, r²SCAN+SOC single point with density of states (12 atoms, 108 k-points, 864-point k-mesh for the density of states): 76 s on 16 vCPUs (Intel Xeon).", "Together these used 51 vCPU-minutes."]}}